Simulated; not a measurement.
{"formula": "Hf2Ti3Si4", "space_group": "P2_1/c", "property": "optical response and colour of a metal", "method": {"name": "r²SCAN", "program": "dft", "known_error": "In our tests on 21 metals, its reflectance near 633 nm missed the measured one by 4 percentage points in the median, but by 19 to 28 in copper, TiN and AuAl₂, and in an earlier test by 38 in VN."}, "notes": ["The spectrum is that of independent particles, without local fields or spin–orbit coupling. The free electrons' damping isn't calculated, but taken as 0.1 eV. The transitions between bands are smeared by 0.1 eV, and their lifetimes, which would smooth peaks and dips, are left out.", "A reflectance is a flat surface's at normal incidence, and the colour is that of its mirror reflection in daylight. They and ε are means over polarisations. The film is free-standing and has that mean ε, and the sunlight is AM1.5G. The sphere is far smaller than the wavelength, and a value for a range is a mean over photon energy.", "The lowest plasmon is taken as the first energy at which ε₁ rises through zero with an ε₂ under 2, or under 5 if that zero is sharp. The strongest peak of energy loss can lie far higher. Over 8 eV ε₁ often grazes zero, so the plasmon can be many eV wide, and another zero could have counted. Its energy hasn't been tested against measurement."], "values": {"unscreened_plasma_energy_of_free_electrons_eV": 3.0, "least_unscreened_plasma_energy_over_polarisations_eV": 2.66, "polarisation_of_plasmon_and_onset": "in the direction in which the crystal conducts best", "lowest_plasmon_eV": 18.63, "interband_onset_eV": null, "reflectance_percent": {"450 nm": 45, "550 nm": 49, "633 nm": 48, "650 nm": 48}, "permittivity_at_633_nm": {"ε1": 5.6, "ε2": 18}, "interband_ε2": {"0.5 eV": 57, "0.75 eV": 32, "1 eV": 24, "1.25 eV": 21, "1.5 eV": 21, "2 eV": 18, "3 eV": 14, "5 eV": 11}, "colour_CIELAB": {"L*": 75, "a*": -1, "b*": 3, "C*": 3}, "sunlight_absorbed_by_an_opaque_piece_percent": 48, "daylight_through_a_10_nm_film_percent": 25, "width_of_hyperbolic_range_eV": 0.0, "absorption_of_a_small_sphere_in_water_um2_per_um3": {"400 to 700 nm": 14, "700 to 1350 nm": 5.9}, "mean_interband_ε2_from_800_to_2500_nm": 28}, "structure": {"cell": {"a": 6.78, "b": 6.775, "c": 6.593, "beta": 109.1}, "sites": [["Hf", "4e", 0.309, 0.1721, 0.4355], ["Ti", "2a", 0, 0, 0], ["Ti", "4e", 0.249, 0.6783, 0.2545], ["Si", "4e", 0.0084, 0.1256, 0.6307], ["Si", "4e", 0.4219, 0.5346, 0.6416]], "relaxed_in": "r²SCAN", "starting_structure": "a calculated one from the Alexandria database"}, "ground_state": {"method": "r²SCAN", "program": "dft", "energy_above_hull_meV_per_atom": 0, "magnetic_order": "none"}, "notes_on_the_results": {"notes": ["The free electrons' plasma energy is 3.00 eV (3.4 at 11° from a, 2.9 along b and 2.7 at 30° from c). The plasmon is given for light polarised in the direction in which the crystal conducts best. That polarisation's ε₁ first rises through zero at 1.17 eV, but with an ε₂ of 20 that is too damped to count as a plasmon. The lowest zero that is sharp, or has little loss, is the plasmon at 18.63 eV.", "For light polarised in the direction in which the crystal conducts best, the ε₂ of the transitions between bands is already over 1 at 0.3 eV, the lowest energy that is looked at, so no onset is given. A clear window, in which it stays under 1 just above the plasmon, is looked for only where the plasmon lies under 5 eV.", "The absorption of a small sphere of it in water has no strong, clear peak between 0.5 and 5 eV, but rises to 39 μm² per μm³ by 5 eV. The sphere's plasmon needs ε₁ near −3.5 and a small ε₂.", "From 5.96 eV to 6.77 eV, ε₁ is negative for one polarisation and positive for another, and that is the widest of several such stretches. But to count as hyperbolic it has to be larger in size than ε₂ in both, and no such range is 0.05 eV wide. Within that stretch it comes nearest at 6.48 eV, where ε is −1.9 + 9.7i at 33° from a and 1.3 + 10i at 14° from c."]}, "run_times": {"this_property": ["r²SCAN single point with independent-particle optics (18 atoms, 240 k-points, 120-point k-mesh for the optics, 242 bands, k·p interpolation between the k-points): 67 s on 16 vCPUs (AMD EPYC)."]}}